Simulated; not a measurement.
{"material": "amorphous SiO₂/largely crystalline HfO₂ with an oxide layer of 75% Pm and 25% Lu", "family": "dipole layers between amorphous silica and largely crystalline hafnia", "design": {"dopant": "Pm", "codopant": "Lu", "share": 25}, "added_cations_1e14_per_cm2": {"Lu": 1.81, "Pm": 5.44}, "method": "Learned potentials made this structure. NEP89 quenched the two films, and PET-MAD relaxed them, and then, with every mass set to 25 u, melted the middle of the stack at 5000 K, held it at 3200 K for 4.5 ps, cooled it to 1400 K in 9 ps and then to 100 K, and relaxed it. r²SCAN in our DFT code at 500 eV (PAW, Γ point, dipole correction) then relaxed it for up to 12 steps, towards 0.12 eV/Å. Atoms tagged 0 stayed where the potentials put them, and those tagged 2 moved as one body. The undoped stacks' and crystalline oxides' values were calculated beforehand in our DFT code, with the same PAW files. A threshold shift is the vacuum step of a blank, which is the same stack with a layer of HfO₂, less this stack's. The learned potential is poor for open 4f shells, so it melted La in place of Pm, and only the DFT relaxation tells the two apart. There Pm is trivalent, with its 4f electrons held in the core, so their levels are left out of the gap.", "check_against_measurements": "This method missed its check: for six elements, differences between mean shifts were 0.32 V off, where 0.25 was allowed and predicting no change gives 0.44. That supports a large change's direction, and not its size. The other quantities are unchecked. No measured shift was compared for Lu. No measured shift was compared for Pm.", "limits": "There is no silicon channel, gate metal or fixed charge, and the layer was put at the interface by hand. The potentials have no explicit long-range electrostatics. PET-MAD's energies favour large dipoles more than r²SCAN's do, so it probably exaggerates differences between layers. The slab's free faces can set its gap. The melt's height is fixed by an assumed volume for each oxide, which the added thickness mostly repeats.", "note": "This is one small glass. Its step scatters from glass to glass by 0.6 to 1.2 V, depending on the layer, so only the mean of many is a prediction. A state's shares are as our DFT code divides it among the atoms, and another division would give other shares.", "caution": "Some of these results are doubtful; see the notes after them.", "zero_of_the_shifts": "The blank only adds HfO₂ to HfO₂, which should shift nothing, yet its vacuum step lies 0.26 ± 0.05 V from that of the stack with no layer, for an unknown cause. So the zero of these shifts is unsure by about that much, and those from the blank were mostly more negative than the measured ones.", "threshold_shift_of_all_cells_V": {"mean": -0.465, "standard_error": 0.071, "cells": 128, "mean_from_the_stack_with_no_layer": -0.201}, "r2SCAN": {"vacuum_step_hafnia_less_silica_eV": -2.184, "slab_gap_eV": 4.062, "highest_filled_state_shares": {"Si": 0.03, "O": 0.95, "Hf": 0.0, "Pm": 0.01, "Lu": 0.0}, "lowest_empty_state_shares": {"Si": 0.0, "O": 0.42, "Hf": 0.57, "Pm": 0.01, "Lu": 0.0}, "threshold_shift_V": 0.343, "largest_force_left_eV_per_angstrom": 0.611, "dopants": {"Lu": {"effective_coordination_number": 5.11, "oxygen_bond_angstrom": 2.202, "share_of_its_oxygens_on_Si": 0.75, "share_of_its_oxygens_on_Hf": 0.0}, "Pm": {"effective_coordination_number": 4.88, "oxygen_bond_angstrom": 2.336, "share_of_its_oxygens_on_Si": 0.62, "share_of_its_oxygens_on_Hf": 0.42}}, "Si_O_Si_bridges": 38, "oxygens_on_one_Si": 20, "O_O_bonds": 0}, "structure_from_the_learned_potentials": {"cell_angstrom": [10.5, 10.5, 29.0], "elements": "Si O O O O Si Si O O O Si O Si O O Si Si O Si Si O O O O O O O Si O O Si O O O O O O O Si O Si Si O O Si O Si O O O O Si O O O O Si O O O Si O O Si O O Si O O Si Si Si O O O O Hf O O Hf Hf O O O O O Hf O O O O O Hf O O O Hf O O O O O O Hf O O Hf Hf Hf O O O O O Hf O O Hf Hf Hf O O Hf O O Hf O O O O Hf Hf O O Hf O Hf O Hf Hf O Hf Hf O O O O Pm Pm O Lu O O O O O Pm Pm Pm O Pm Lu O O", "tags": "11111010010010001101010101001101001111001001101010010010000111100101101111211121121112111212112221221111212212122111111222222121212211222212222211111111111111111111", "positions_angstrom": [[1.206, 2.055, 16.525], [6.814, 6.134, 11.49], [0.346, 8.939, 11.582], [10.166, 8.642, 16.608], [1.961, 2.62, 17.967], [1.683, 9.349, 5.728], [9.188, 6.797, 9.41], [3.358, 4.165, 8.323], [4.925, 0.256, 5.485], [8.343, 7.882, 10.254], [9.61, 0.079, 5.912], [5.833, 0.377, 7.952], [10.15, 2.164, 12.035], [0.012, 7.313, 8.604], [5.95, 8.423, 5.156], [5.747, 9.278, 8.222], [7.932, 2.405, 9.8], [0.946, 1.124, 11.892], [7.364, 8.308, 6.0], [5.008, 2.289, 10.618], [2.105, 6.207, 7.571], [0.202, 3.718, 11.912], [8.967, 1.576, 5.734], [9.807, 6.103, 16.095], [4.511, 8.769, 7.276], [5.463, 8.969, 9.738], [7.072, 8.589, 7.583], [4.584, 9.181, 5.682], [4.588, 1.507, 11.946], [7.313, 1.976, 15.081], [1.116, 0.447, 8.033], [3.764, 2.047, 9.631], [8.209, 4.13, 6.424], [3.106, 8.949, 5.004], [9.036, 7.364, 12.694], [7.712, 3.966, 10.171], [6.5, 1.718, 10.222], [6.581, 8.51, 12.317], [8.014, 2.541, 6.656], [8.266, 6.064, 8.324], [0.148, 7.688, 12.636], [0.682, 6.831, 7.199], [0.907, 7.991, 6.121], [8.974, 5.25, 18.542], [7.7, 7.555, 11.742], [1.533, 2.036, 8.018], [9.011, 7.474, 16.454], [8.243, 2.182, 8.228], [1.513, 4.87, 9.896], [2.145, 10.183, 7.039], [6.48, 2.259, 6.248], [1.356, 10.156, 11.177], [10.131, 0.107, 7.469], [10.202, 5.732, 6.543], [9.54, 1.92, 13.505], [7.892, 6.78, 5.831], [8.597, 5.654, 6.774], [3.987, 2.076, 7.058], [8.492, 9.428, 5.592], [9.629, 5.668, 10.479], [3.705, 4.544, 14.897], [3.586, 6.465, 9.795], [9.125, 1.847, 10.776], [5.31, 1.259, 6.689], [0.48, 10.253, 5.034], [2.774, 9.86, 11.902], [3.064, 2.584, 8.256], [1.292, 10.389, 9.563], [5.35, 3.83, 11.167], [2.675, 5.5, 8.891], [6.847, 4.523, 11.432], [0.501, 5.121, 11.113], [2.22, 1.688, 15.339], [0.044, 7.927, 19.574], [1.91, 9.291, 22.182], [5.305, 8.138, 18.188], [7.036, 9.437, 18.554], [7.077, 0.184, 20.265], [8.908, 9.291, 22.18], [3.672, 9.3, 18.837], [1.848, 6.717, 19.792], [3.66, 8.965, 23.994], [2.141, 0.09, 18.387], [7.134, 7.965, 20.096], [0.27, 0.17, 20.244], [1.906, 1.318, 21.98], [0.081, 4.045, 18.484], [0.221, 5.455, 20.322], [3.608, 5.418, 20.224], [5.409, 4.04, 22.18], [7.201, 4.605, 16.511], [8.91, 4.043, 22.184], [5.421, 6.797, 19.909], [5.232, 0.192, 18.435], [3.659, 1.272, 23.935], [0.158, 6.524, 23.945], [3.661, 10.404, 22.464], [3.933, 4.205, 16.496], [7.16, 6.523, 23.94], [1.91, 4.043, 22.179], [8.188, 7.598, 17.9], [7.181, 2.677, 20.136], [3.651, 0.172, 20.399], [5.421, 1.611, 19.938], [0.162, 3.713, 23.994], [3.628, 7.912, 20.228], [5.409, 7.819, 23.57], [0.158, 10.406, 22.465], [7.209, 4.105, 18.579], [7.158, 3.713, 23.996], [1.833, 5.302, 18.256], [0.158, 8.967, 23.994], [8.907, 1.319, 21.984], [8.92, 10.306, 18.572], [3.697, 4.165, 18.492], [5.404, 5.473, 18.372], [0.188, 0.783, 16.801], [8.899, 1.465, 19.826], [8.853, 6.771, 19.856], [8.908, 7.819, 23.571], [8.91, 6.57, 21.986], [3.661, 6.523, 23.942], [5.409, 2.568, 23.57], [5.407, 1.318, 21.984], [0.159, 1.273, 23.937], [1.941, 1.505, 19.869], [7.157, 8.964, 23.995], [8.8, 2.761, 18.228], [5.407, 6.566, 21.987], [0.203, 2.685, 19.951], [8.909, 2.568, 23.57], [1.908, 7.82, 23.574], [7.898, 7.846, 15.367], [7.114, 5.412, 20.292], [0.16, 5.158, 22.471], [5.41, 9.29, 22.178], [3.66, 5.157, 22.469], [7.16, 1.272, 23.941], [0.356, 9.586, 18.323], [7.16, 5.155, 22.468], [1.908, 6.57, 21.989], [1.909, 2.568, 23.566], [7.16, 10.406, 22.467], [3.659, 3.714, 23.994], [4.846, 0.577, 14.357], [0.957, 6.332, 12.116], [7.356, 3.936, 12.865], [6.022, 6.556, 16.209], [8.794, 0.011, 15.343], [2.142, 4.857, 14.665], [6.044, 2.241, 13.341], [2.135, 8.074, 18.077], [0.218, 3.393, 16.417], [5.466, 2.902, 18.291], [4.381, 3.272, 14.113], [3.61, 2.712, 19.981], [8.823, 3.91, 14.96], [1.524, 6.707, 15.762], [4.463, 7.944, 11.326], [7.042, 10.198, 16.659], [5.359, 1.44, 16.323], [3.079, 1.084, 13.415], [0.736, 8.042, 14.081], [4.478, 5.985, 14.665]]}, "structure_after_r2SCAN": {"cell_angstrom": [10.5, 10.5, 29.0], "elements": "Si O O O O Si Si O O O Si O Si O O Si Si O Si Si O O O O O O O Si O O Si O O O O O O O Si O Si Si O O Si O Si O O O O Si O O O O Si O O O Si O O Si O O Si O O Si Si Si O O O O Hf O O Hf Hf O O O O O Hf O O O O O Hf O O O Hf O O O O O O Hf O O Hf Hf Hf O O O O O Hf O O Hf Hf Hf O O Hf O O Hf O O O O Hf Hf O O Hf O Hf O Hf Hf O Hf Hf O O O O Pm Pm O Lu O O O O O Pm Pm Pm O Pm Lu O O", "tags": "11111010010010001101010101001101001111001001101010010010000111100101101111211121121112111212112221221111212212122111111222222121212211222212222211111111111111111111", "positions_angstrom": [[0.67, 0.751, 16.266], [6.885, 5.826, 11.67], [0.256, 8.733, 11.498], [9.443, 7.372, 16.215], [1.472, 1.224, 17.688], [1.683, 9.349, 5.728], [9.186, 6.768, 9.417], [3.358, 4.165, 8.323], [4.925, 0.256, 5.485], [8.255, 7.729, 10.335], [9.61, 0.079, 5.912], [5.833, 0.377, 7.952], [10.168, 1.962, 11.826], [0.012, 7.313, 8.604], [5.95, 8.423, 5.156], [5.747, 9.278, 8.222], [7.954, 2.225, 9.803], [0.961, 0.895, 11.781], [7.364, 8.308, 6.0], [5.024, 2.056, 10.589], [2.105, 6.207, 7.571], [0.216, 3.499, 11.666], [8.967, 1.576, 5.734], [9.52, 4.888, 15.862], [4.511, 8.769, 7.276], [5.503, 9.0, 9.744], [7.072, 8.589, 7.583], [4.584, 9.181, 5.682], [4.66, 1.115, 11.841], [7.349, 0.696, 14.642], [1.116, 0.447, 8.033], [3.738, 1.974, 9.619], [8.209, 4.13, 6.424], [3.106, 8.949, 5.004], [8.929, 7.395, 12.809], [7.825, 3.71, 10.442], [6.517, 1.552, 10.142], [6.448, 8.247, 12.368], [8.014, 2.541, 6.656], [8.266, 6.064, 8.324], [0.074, 7.55, 12.611], [0.682, 6.831, 7.199], [0.907, 7.991, 6.121], [8.389, 3.843, 18.171], [7.601, 7.325, 11.791], [1.533, 2.036, 8.018], [8.427, 6.061, 16.142], [8.243, 2.182, 8.228], [1.525, 4.888, 9.899], [2.145, 10.183, 7.039], [6.48, 2.259, 6.248], [1.292, 9.922, 11.058], [10.131, 0.107, 7.469], [10.202, 5.732, 6.543], [9.495, 1.723, 13.234], [7.892, 6.78, 5.831], [8.597, 5.654, 6.774], [3.987, 2.076, 7.058], [8.492, 9.428, 5.592], [9.625, 5.619, 10.468], [2.86, 3.683, 14.784], [3.582, 6.467, 9.795], [9.218, 1.535, 10.566], [5.31, 1.259, 6.689], [0.48, 10.253, 5.034], [2.707, 9.544, 11.747], [3.064, 2.584, 8.256], [1.267, 10.232, 9.488], [5.308, 3.608, 11.128], [2.675, 5.5, 8.891], [6.784, 4.214, 11.584], [0.463, 4.981, 11.071], [1.615, 0.604, 15.015], [-0.476, 6.532, 19.196], [1.362, 7.911, 21.849], [4.811, 6.705, 17.797], [6.555, 8.013, 18.182], [6.513, -1.218, 19.927], [8.36, 7.911, 21.848], [3.155, 7.924, 18.388], [1.296, 5.352, 19.444], [3.112, 7.585, 23.662], [1.581, -1.314, 18.074], [6.594, 6.591, 19.778], [-0.251, -1.228, 19.929], [1.357, -0.062, 21.648], [-0.456, 2.693, 18.237], [-0.38, 4.1, 20.01], [3.097, 4.045, 19.923], [4.861, 2.66, 21.848], [6.491, 2.949, 16.177], [8.362, 2.663, 21.851], [4.88, 5.43, 19.59], [4.787, -1.221, 17.985], [3.11, -0.108, 23.602], [-0.39, 5.144, 23.612], [3.112, 9.024, 22.131], [3.347, 3.065, 16.244], [6.611, 5.143, 23.607], [1.362, 2.663, 21.846], [7.664, 6.213, 17.611], [6.578, 1.284, 19.865], [3.163, -1.25, 20.017], [4.842, 0.168, 19.589], [-0.386, 2.333, 23.661], [3.068, 6.548, 19.796], [4.861, 6.439, 23.238], [-0.39, 9.026, 22.132], [6.64, 2.689, 18.323], [6.61, 2.333, 23.663], [1.29, 3.866, 18.076], [-0.39, 7.587, 23.661], [8.359, -0.061, 21.651], [8.406, 8.901, 18.354], [3.136, 2.765, 18.206], [4.909, 4.051, 18.123], [-0.302, -0.581, 16.452], [8.338, 0.068, 19.531], [8.307, 5.379, 19.514], [8.36, 6.439, 23.238], [8.362, 5.19, 21.654], [3.112, 5.143, 23.61], [4.86, 1.188, 23.237], [4.858, -0.062, 21.651], [-0.39, -0.107, 23.604], [1.403, 0.107, 19.542], [6.609, 7.584, 23.662], [8.176, 1.312, 17.954], [4.859, 5.186, 21.654], [-0.344, 1.282, 19.645], [8.361, 1.188, 23.237], [1.36, 6.44, 23.242], [7.22, 5.936, 15.107], [6.601, 4.04, 19.994], [-0.389, 3.778, 22.139], [4.862, 7.91, 21.846], [3.112, 3.777, 22.136], [6.612, -0.108, 23.608], [-0.212, 8.22, 17.969], [6.612, 3.775, 22.136], [1.36, 5.19, 21.657], [1.361, 1.188, 23.234], [6.612, 9.026, 22.134], [3.111, 2.334, 23.662], [4.522, 0.214, 14.391], [0.802, 6.124, 12.219], [7.056, 3.525, 13.043], [5.367, 5.017, 16.037], [8.587, -1.278, 14.776], [1.295, 3.887, 14.596], [5.729, 1.812, 13.472], [1.585, 6.7, 17.612], [-0.358, 2.039, 16.276], [4.884, 1.486, 17.991], [3.695, 2.78, 13.695], [3.062, 1.31, 19.72], [8.569, 2.918, 14.86], [1.053, 5.994, 15.359], [4.42, 7.972, 11.203], [6.896, 8.77, 16.253], [5.691, 0.226, 16.166], [2.831, 0.744, 13.294], [0.628, 7.886, 14.064], [3.43, 5.256, 14.877]]}, "notes_on_the_results": {"known_limit": "Where our DFT code holds a lanthanide's 4f shell in the core, it uses pslibrary's PAW files with an added f projector. That projector was set by agreement with VASP, so a repeat in VASP isn't wholly independent. "}, "run_times": ["melt and quench of 2 cells with the learned potential PET-MAD, 64 runs (164 atoms): 3,929 to 6,379 s each on 4 vCPUs (AMD EPYC).", "r²SCAN relaxation in our DFT code, 128 runs (164 atoms): 197 to 1,053 s each on 16 vCPUs (AMD EPYC, Intel Xeon).", "HSE06 single point in our DFT code, 4 runs (164 atoms): 778 to 956 s each on 16 vCPUs (AMD EPYC, Intel Xeon)."]}